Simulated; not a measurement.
{"formula": "Li2B4O7", "space_group": "I4_1cd", "property": "the electronic and static permittivities, Born charges and optical vibrations at Γ", "method": {"name": "the dielectric response, starting from the crystal as relaxed in r²SCAN+rVV10", "program": "our DFT code", "run_in": "r²SCAN+rVV10", "as_run": ["Our DFT code calculated the response to a field by perturbation theory in r²SCAN, and the vibrations at Γ from displacements in r²SCAN+rVV10, for the relaxed crystal."], "by_quantity": ["birefringence: r²SCAN, of the electrons alone, at long wavelengths; in size", "electronic permittivity: r²SCAN", "refractive index: r²SCAN, of the electrons alone, at long wavelengths"], "in_general": "Perturbation theory gives the electronic permittivity and, except in most magnets, the Born charges. Where it can't take the ground state's functional, another stands in. Harmonic vibrations give the ions' part. Against measurements, r²SCAN's electronic permittivity was typically 5% off (HSE06's 2%), at worst 31% high or 66% low, and the top frequency 3%. Across 120 crystals, r²SCAN's static permittivity was typically 4% off below 20, and 21% above. Our DFT code gives the electrons' response and force constants. A repeat uses VASP. Our own scripts take slopes where runs give only forces or Berry phases, impose symmetry and sum rules, find the modes, and apply Gonze and Lee's formulas."}, "notes": ["Our DFT code calculated the response to a field by perturbation theory in r²SCAN, and the vibrations at Γ from displacements in r²SCAN+rVV10, for the relaxed crystal."], "structure": {"cell": {"a": 9.399, "c": 10.25}, "sites": [["Li", "16b", 0.1496, 0.1654, 0], ["B", "16b", 0.0555, 0.1122, 0.7342], ["B", "16b", 0.0895, 0.332, 0.6034], ["O", "8a", 0, 0, 0.1519], ["O", "16b", 0.0547, 0.3421, 0.0835], ["O", "16b", 0.0647, 0.1799, 0.3089], ["O", "16b", 0.1419, 0.2177, 0.6677]], "relaxed_in": "r²SCAN+rVV10", "starting_structure": "a measured one from the Crystallography Open Database"}, "values": {"electronic_permittivity": "2.56 (in r²SCAN)", "static_permittivity": 7.2, "refractive_index": "1.599 (in r²SCAN)", "birefringence": "0.055 (in r²SCAN)", "lowest_optical_vibration_at_Γ_in_cm⁻¹": 107, "highest_vibration_at_Γ_without_the_longitudinal_shift_in_cm⁻¹": 1512, "highest_vibration_at_Γ_with_the_longitudinal_shift_in_cm⁻¹": 1512}, "notes_on_the_results": {"notes": ["Electronic permittivity ε∞, with the ions held: 2.61 in the plane of a and b and 2.44 along c, with a mean of 2.56. Well below the gap and above the vibrations, the mean gives a refractive index of 1.599, and the birefringence is 0.055, with the lower index for a field along c.", "Born charges in e, as means over directions, with their range over an element's sites: Li +1.13, B +2.04 to +2.38, O −1.61 to −1.56.", "Static permittivity, with the ions free and the cell held: 7.47 in the plane of a and b and 6.65 along c, with a mean of 7.20. Of the 4.64 that the ions add to the mean, 0.66 comes from the vibration at 127 cm⁻¹ (kinetic energy 68% O, 17% Li and 15% B), 0.51 from that at 182 cm⁻¹ (51% Li and 40% O) and 0.49 from that at 201 cm⁻¹ (53% O and 44% Li). The lowest vibration that adds 0.1 or more is at 107 cm⁻¹ (67% O, 18% Li and 15% B), and adds 0.27. The polar vibrations' mean frequency, weighted by what each adds and taken over inverse squares, is 200 cm⁻¹.", "Optical vibrations at Γ, without the longitudinal shift, run from 107 to 1512 cm⁻¹, and number 153. The lowest one's kinetic energy is 71% O and 27% B, and the highest one's 68% B and 32% O. With the field that a long polar wave brings, the polar vibrations reach 1501 cm⁻¹ at most, so the highest frequency is still the 1512 of one that isn't polar."]}, "run_times": {"this_calculation": ["Our DFT code, r²SCAN+rVV10 finite-difference Γ-point phonons with their ground state (52 atoms, 3×3×3 k-mesh): 81 min on 16 vCPUs (AMD EPYC).", "Our DFT code, r²SCAN DFPT permittivity and Born charges with their ground state (52 atoms, 3×3×3 k-mesh): 66 s on 16 vCPUs (AMD EPYC).", "Together these used 22 vCPU-hours."]}}